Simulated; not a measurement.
{"film": "RhAl", "face": "RhAl(110)", "precursor": "RhCp(CO)2", "co_reactants": ["Al(CH3)3", "H2"], "abbreviations": {"CpH": "cyclopentadiene, C5H6", "Cp": "cyclopentadienyl, C5H5"}, "about": "A calculated cycle of thermal atomic layer deposition (ALD), in growth on one face of the film itself, so it says nothing of nucleation on another material. Its values are calculated, and use a measurement only where they say so. The precursor and the process may never have been tried, and volatility wasn't calculated. * marks an adsorbed species, (g) a gas and (s) a solid. Formulas show which atoms are joined, and no multiple bonds.", "caveat": "In rev-vdW-DF2's tests of this slab with Cl, CO and an adatom, a finer k-mesh than the energies' moved an energy of adsorption by up to 0.04 eV (2.3%), a wider cell (where the site was the same) by 0.009 eV (0.5%), and more held layers by 0.06 eV (3.7%), where the percentages are of those energies' mean size.", "series": ["Thermal ALD on RhAl(110) with Al(CH3)3 and then H2, in which the metal's precursor changes", "Thermal ALD on RhAl(110) from RhCp(CO)2, in which the co-reactant changes", "Thermal ALD from RhCp(CO)2 and Al(CH3)3 and then H2, in which the film or its face changes"], "conditions": "RhCp(CO)2 at 10 Pa for 2 s, then Al(CH3)3 at 100 Pa for 10 s, then H2 at 100 Pa for 10 s, each followed by 5 s in vacuum. Single Al(CH3)3 units are in equilibrium with larger molecules, which are taken to land as such units with no barrier.", "method": {"slab": "The slab was cut from the crystal at rev-vdW-DF2's lattice (a = 2.990 Å), and is 6.4 Å thick, with its lowest 50% of atoms held and Al and Rh outermost. In rev-vdW-DF2 it had the lowest surface energy of 8 endings of 5 low-index faces that aren't polar, each in its smallest cell, at chemical potentials midway between those of the film's equilibria with its two neighbouring solids.", "dft": "Plane-wave PAW DFT in our DFT code. Each adsorbed fragment and each step was calculated alone on a slab about 11 to 14 Å wide. Learned potentials proposed poses and paths, and rev-vdW-DF2 gave the structures and the adsorbates' harmonic vibrations. r²SCAN+rVV10, optB88-vdW and RPBE are single points on those. optB88-vdW is close kin to rev-vdW-DF2, so their agreement shows little. RPBE has no dispersion, and can leave a molecule unbound on those structures, which acts as a false barrier to its landing, so its kinetics means little for bulky precursors.", "network": "The steps were listed by rule: the loss of each ligand, the scissions of small fragments, chosen transfers of H and of ligands, and the ways to volatile products. A step outside that list may be faster. A metal complex or silane that any of our cycles doses is taken only in the pose in which it lands, even where a step makes it on the face. Some have a form that is lower by 0.2 to about 2 eV, so such a step can be far too slow. A larger ligand breaks down only by the one or two routes that a rough search with the learned potential PET-MAD found easiest, and takes H in one order. That choice matters: for one Ru precursor, adding other cycles' carbon fragments cut the growth 7 to 600 times, and the precursor's own deposition thousands of times. The co-reactant by itself runs on all this cycle's steps, which depend on the precursor's ligands, so its own deposit, and whether growth counts as self-limited, can differ greatly between cycles on one face.", "rates": "Harmonic transition-state theory, on the adsorbates' own modes less a saddle's lowest, with those under 50 cm⁻¹ raised to that, and ideal gases with their full entropy. There's no tunnelling, and equivalent paths count once. Diffusion and a molecule's landing in its adsorbed state are assumed to have no barrier. An atom joins or leaves a solid, with no barrier, as a bare adatom. On a flat face a lone one usually lies well above the solid, so the last ligand may leave more easily at a real step or island. A metal atom can also do so with one of the face's O, as at a kink, and in a further run with one halogen. Either can give etching, which may or may not be real. Where DFT's layers of a compound film's own elements, or of Al or Zn, gather into islands, atoms also pass straight between those and the solids, which can speed etching as well as growth, though a step's values are a lone adatom's. Other atoms first have to leave theirs.", "simulation": "Our own mean-field rate equations, with 15 sites a nm² and nothing fitted to measurements, ran from the clean face for up to 100 cycles. Residues can go on building up for thousands, so even a growth that isn't marked as still changing may later fall, or stop. By-products never return, one with a metal, Si or B but no C or H leaves no faster than its vapour pressure in that functional allows (where it isn't also a reactant, and the calculated solids and 100 Pa of O2 can make it up; RPBE's is often many powers of ten above the others', and can give false etching), and the face keeps its structure. In a cycle, residues stay on top and block the face, and a solid that their chemical potentials favour is only noted. The precursor was also run by itself, on the steps that all its cycles on this face share, and once more with its metal's carbides, nitrides, oxides and phosphides free to grow and one atomic layer of the film within reach. Any carbon of its own can also become graphite, with no barrier, in a third such run, and in no other. In those three its own O, and its N except on a nitride, are crowded as its other fragments are. No other solid has a surface of its own, so the model can miss the growth of an oxide that ends a real window. The cycles ended sooner only where they repeated exactly, or were very slow to integrate. Any others are marked as still changing if their deposit varied by over 5% plus 0.005 atoms a nm² in the last 30, unless they swing. A swing's mean can depend on the time steps. The metal and each calculated compound of the film's two elements can grow, with no barrier to nucleation or to mixing, though a bare metal atom reaches a compound only through its pure solid, and one atomic layer of the earlier film can react in each cycle, or in the whole of a reactant's run by itself. Many windows rest on that depth. Bare foreign adatoms that are under 1e-20 a site name no solid, unless the face also holds islands of them, or bare carbon chains.", "crowding": "A fragment's binding weakens as in DFT's layers of it, or of one with the same two or more atoms other than H, and steeply beyond the densest, which a small cell can make too sharp for a large ligand. Any other, and NH3, is raised by the layer's spreading pressure times its van der Waals footprint, and if it's volatile by at most its binding. Any attraction in DFT's layers is left out, unless single atoms gather into islands. A gas with a calculated vapour pressure counts as volatile above 1e-4 Pa, a sharp switch that can itself start or stop the growth. Only this cycle's own layers lend their curves, so another cycle on this face may crowd the same fragment differently. A molecule that may lie on top of the layer takes almost no room, so one that evaporates slowly can pile up past a layer. A metal complex's saddle is raised as its reactants are, and any other by the mean of its two sides. There are no hydrogen bonds between unlike species, so NH3 and H2O are hindered too much. In 5678 of our rev-vdW-DF2 calculations of a fragment or a saddle in a layer of another, made after this rule was chosen, the mean rise was 0.52 eV, and 0.80 eV by this rule, whose mean error was 0.50 eV (77% of the rises' mean size). 40% of those layers were of O, CO, Cl or F, and 75% on pure metals. A full layer can jam, since a step's products need their whole size in it, which can give a false lack of growth. Growth can be very sensitive to those sizes: making one residue 7% smaller cut one cycle's a hundredfold, and giving fragments that differ only in H their own sizes, in place of one, moved some onsets by over 200 K, in several functionals alike. The model also assumes that H crowds only H, that bare metal atoms crowd only each other, that a co-reactant's own O, N, halogen, Si, B, Al or Zn species crowd only each other (but for O beside a halide or oxide precursor), and that all the rest crowd each other. In DFT's layers those groups do crowd each other. The assumption stands in for a real layer's defects and for reactions on top of it, so the groups' amounts can add up to more than a real face holds. One further run has a single group. Where a layer was calculated in two cells, and its lone fragment binds more strongly in the wider one than in the narrower, that gain is left out, as is any smaller repulsion."}, "checks_against_measurements": ["This model missed our pass mark against published processes (70% of each outcome right, and temperatures within 50 K, better than guessing their median and 75% in order). So did an earlier version, whose cases guided its changes. It ran at its own doses, on flat faces, and is fitted to no case, but wasn't built blind to any. Growth counted, self-limited or not, at any temperature that the paper tried, unless one foreign solid stayed favoured. The figures are rev-vdW-DF2's. Its new cases are too few for a pass. Of 6 processes that grew the metal, it grew it in 3, but all of those are just old cases with one more dose. In 6 that grew an oxide or a nitride, it grew no metal, but nothing else either. For 7 precursors, its temperatures of decomposition were a mean 219 K from the published ones (42% of the absolute temperature; +162 K with its sign), or 120 K (23%; +40 K) if their carbon can become graphite, against 85 K for guessing their median. Many of the published ones are only upper bounds, and one is disputed. On the old cases, which are no test of the changes, it grew the metal in 19 of the 24 that did (RPBE in 4, and rev-vdW-DF2 in 2 if every adsorbate crowds every other), and wrongly in 3 of the 11 that didn't. It was off by 78 K (16%; +58 K) in 18 lowest reported temperatures of growth, against 47 K for guessing, and by 267 K (50%; +255 K) in 8 of decomposition, or 126 K (24%; +37 K) with graphite, against 86 K. Temperatures outside 50 to 650 °C count as those ends, and without graphite 9 of the 15 precursors didn't decompose below 650 °C. Most of the processes that grew the metal burn the ligands of Ru, Rh or Ir, and none confirms the model's growth from a chloride, or of a silicide or an aluminide.", "Against the tabulated enthalpies of 26 whole reactions of 12 precursors (halides, carbonyls and RuO₄), for each molecule of precursor, the mean absolute error was 1.57 eV (47% of the mean size) in rev-vdW-DF2, 1.59 (47%) in r²SCAN+rVV10, 1.94 (57%) in optB88-vdW and 1.76 (52%) in RPBE. Every one was too far uphill in every method, so the methods' spread doesn't show this error. VASP repeated three of them in all but RPBE, and was a further 0.05 to 0.36 eV uphill (2% to 13% of the error). In rev-vdW-DF2, 93 differences between them of over 0.3 eV (5.1 on average) were 15% off, and 95% had the right sign. So rev-vdW-DF2 missed our pass mark (0.5 eV and 15%). For 3 that burn two precursors' ligands, the mean absolute error was 5.53 eV (8.9% of the mean size) in rev-vdW-DF2, 4.46 (7.1%) in r²SCAN+rVV10, 5.67 (9.1%) in optB88-vdW and 4.88 (7.8%) in RPBE. So rev-vdW-DF2 missed our pass mark (the same).", "Against 15 barriers of small molecules on Ru, Rh, Ir and NiAl, derived from measurements (three are those of functionals that match molecular beams, one of them RPBE), the mean absolute error was 0.41 eV (46% of the mean size) in rev-vdW-DF2, 0.50 (55%) in r²SCAN+rVV10, 0.35 (39%) in optB88-vdW and 0.16 (18%) in RPBE. On average rev-vdW-DF2 put the 7 from the gas 0.56 eV (77%) too low, the 5 splittings on the surface 0.29 eV (31%) too low and the 3 recombinations 0.28 eV (22%) too high. In rev-vdW-DF2, 29 differences between them of over 0.2 eV (0.87 on average) were 58% off, and 86% had the right sign. So rev-vdW-DF2 missed our pass mark (0.2 eV and 25%, with differences under 50% off and 85% right in sign). RPBE met it. Trends between faces are barely tested. No measured case had a halogen, a precursor or a large ligand, or was on Mo or a silicide.", "Against 9 binding energies of H, O and small molecules on Ru, Rh and Ir, derived from measurements, the mean absolute error was 0.33 eV (29% of the mean size) in rev-vdW-DF2, 0.49 (43%) in r²SCAN+rVV10, 0.33 (29%) in optB88-vdW and 0.29 (25%) in RPBE. In rev-vdW-DF2, all of them were too strong. RPBE's error is mostly that of NH₃ and two alkanes, which it binds too weakly or not at all. In rev-vdW-DF2, 7 differences between them of over 0.2 eV (0.61 on average) were 25% off, and 100% had the right sign. So rev-vdW-DF2 missed our pass mark (0.2 eV and 25%, with differences under 50% off and 85% right in sign). Trends between faces are barely tested. No measured case had a halogen, a precursor or a large ligand, or was on Mo or a compound."], "this_network": {"fragments": 83, "steps": {"with a saddle": 113, "with no saddle on their lowest proposed path": 2, "with an estimated top": 3}, "layers": 15}, "how_steps_are_given": "Each functional's list is the reaction energy and the barrier (electronic, in eV), and log10 of the rate constant per second at 200, 300 and 400 °C. All are for the bare face, and count from reactants that lie apart, so crowding changes them. A rate is the constant times each reactant's coverage, and a landing's is for one site at its dose's pressure. The bonds and the prefactor are rev-vdW-DF2's, and the prefactor goes with the electronic barrier at 300 °C. The lists of fastest steps rank only scissions, chosen transfers and desorption, and not additions or most other reverse steps, which may be faster.", "cycle": {"simulation": "rev-vdW-DF2's at 225 °C", "outcome": "self-limited growth, with solid C favoured", "its last cycle's balance for each Rh atom, to two figures, without traces but with side reactions, which an endless supply of gas can make huge": "RhCp(CO)2(g) + 1.2 Al(CH3)3(g) → 0.73 RhAl(s) + 0.27 Rh(s) + 0.45 Al(CH3)2Cp(g) + 0.067 cyclo[CH2CH2CH2CHCH](g) + 0.51 CpH(g) + 0.053 C2H4(g) + 0.48 C2H2(g) + 2 CO(g) + 0.064 H2(g) + 1.4 CH4(g)", "route": "One closed route along that cycle's net flows, for one unit of RhAl. Others run beside it, so its net reaction needn't be the balance. It builds more of a large ligand than it takes up, by running that ligand's breakdown backwards. That is unlikely to be real, as the listed steps can make few other large molecules.", "net": {"reaction": "RhCp(CO)2(g) + 17/14 Al(CH3)3(g) + 1/2 H2(g) → RhAl(s) + 3/14 Al(CH3)2Cp(g) + CpH(g) + 2 CO(g) + 15/7 CH4(g)", "electronic energy, and free energy at 200, 300 and 400 °C with each gas at 1 bar, in eV": {"rev-vdW-DF2": [-1.72, -3.06, -3.33, -3.6], "r²SCAN+rVV10": [-1.81, -3.14, -3.42, -3.68], "optB88-vdW": [-1.63, -2.97, -3.24, -3.51], "RPBE": [-1.66, -3.0, -3.27, -3.54]}, "agreement": "The functionals agree on the sign at 300 °C, where they differ by up to 0.18 eV, or 5% of its mean size.", "by_other_methods": {"about": "Enthalpy at 298 K, partly from measurement. The gases and the solid's free atoms are in each method, in Gaussians, with rev-vdW-DF2's vibrations. The atoms condense by their elements' measured enthalpies of sublimation (CRC Handbook, 2000), and a compound forms from its elements in rev-vdW-DF2. It has no spin–orbit coupling, whose lowering of a heavy atom would put deposition further downhill. No rate or simulation uses it. Against the tabulated enthalpies of 12 reductions of gaseous halides and oxides by H₂, the mean absolute error was 0.46 eV (20% of the mean size) in ωB97M-V, 0.55 (23%) in ωB97M(2) and 0.35 (15%) in CCSD(T). So ωB97M-V missed our pass mark (0.5 eV and 15%). On the 26 reactions by which the slabs' methods were checked, the mean absolute error was 0.72 eV (21% of the mean size) in ωB97M-V, 0.85 (25%) in ωB97M(2) and 0.32 (9.4%) in CCSD(T). On the 3 that burn ligands, the mean absolute error was 1.68 eV (2.7% of the mean size) in ωB97M-V, 1.68 (2.7%) in ωB97M(2) and 0.32 (2.1%) in CCSD(T) (on the 1 that gave a value). No scored case had Rh or Ir.", "enthalpy_at_25_°C_eV": {"CCSD(T)": -2.19, "ωB97M-V": -2.54, "ωB97M(2)": -1.85}}}, "doses": [{"dose": "RhCp(CO)2", "sum": "RhCp(CO)2(g) → Rh(s) + cyclo[CCCHCHCH]* + 2 CO(g) + H2(g)", "steps": [{"step": "RhCp(CO)2(g) → RhCp(CO)2*", "rev-vdW-DF2": [-2.64, 0.0, 3.7, 3.7, 3.7], "r²SCAN+rVV10": [-2.98, 0.0, 3.7, 3.7, 3.7], "optB88-vdW": [-2.59, 0.0, 3.7, 3.7, 3.7], "RPBE": [-1.05, 0.0, 3.7, 3.7, 3.7]}, {"step": "RhCp(CO)2* → RhCp(CO)* + CO*", "rev-vdW-DF2": [-0.67, 0.26, 10.2, 10.7, 11.0], "r²SCAN+rVV10": [-0.73, 0.23, 10.5, 10.9, 11.2], "optB88-vdW": [-0.7, 0.23, 10.4, 10.9, 11.2], "RPBE": [-0.8, 0.17, 11.1, 11.4, 11.7], "bonds_at_the_saddle": "Rh–C 3.04 Å", "log10_prefactor": 12.9}, {"step": "RhCp(CO)* → Rh(Cp)* + CO*", "rev-vdW-DF2": [-0.04, 0.5, 7.8, 8.7, 9.3], "r²SCAN+rVV10": [-0.06, 0.51, 7.6, 8.5, 9.2], "optB88-vdW": [-0.05, 0.51, 7.6, 8.6, 9.2], "RPBE": [-0.23, 0.5, 7.7, 8.6, 9.3], "bonds_at_the_saddle": "Rh–C 2.92 Å", "log10_prefactor": 13.1}, {"step": "Rh(Cp)* → Rh(cyclo[CCHCHCHCH])* + H*", "rev-vdW-DF2": [0.7, 1.34, -0.3, 1.9, 3.5], "r²SCAN+rVV10": [0.66, 1.36, -0.5, 1.8, 3.4], "optB88-vdW": [0.84, 1.47, -1.7, 0.8, 2.5], "RPBE": [1.01, 1.65, -3.5, -0.7, 1.2], "bonds_at_the_saddle": "C–H 1.64 Å", "log10_prefactor": 13.7}, {"step": "Rh(cyclo[CCHCHCHCH])* → Rh* + cyclo[CCHCHCHCH]*", "rev-vdW-DF2": [0.59, 0.68, 6.0, 7.2, 8.0], "r²SCAN+rVV10": [0.71, 0.74, 5.3, 6.6, 7.6], "optB88-vdW": [0.45, 0.59, 6.8, 7.9, 8.7], "RPBE": [0.68, 0.72, 5.5, 6.8, 7.7], "bonds_at_the_saddle": "Rh–C 2.71 Å", "log10_prefactor": 13.1}, {"step": "cyclo[CCHCHCHCH]* → cyclo[CCCHCHCH]* + H*", "rev-vdW-DF2": [-0.15, 0.58, 8.2, 9.1, 9.8], "r²SCAN+rVV10": [-0.29, 0.52, 8.9, 9.7, 10.3], "optB88-vdW": [-0.07, 0.65, 7.5, 8.5, 9.3], "RPBE": [0.49, 9.2, 10.0, 10.5], "bonds_at_the_saddle": "C–H 1.59 Å", "log10_prefactor": 14.2}, {"step": "CO* → CO(g)", "times": "2", "rev-vdW-DF2": [1.88, 1.88, -3.6, -0.3, 2.0], "r²SCAN+rVV10": [2.06, 2.06, -5.5, -1.9, 0.7], "optB88-vdW": [1.81, 1.81, -2.9, 0.3, 2.5], "RPBE": [1.52, 1.52, 0.2, 2.9, 4.7], "log10_prefactor": 16.3}, {"step": "2 H* → H2*", "rev-vdW-DF2": [0.47, 0.48, 7.8, 8.9, 9.7], "r²SCAN+rVV10": [0.49, 0.49, 7.6, 8.8, 9.6], "optB88-vdW": [0.45, 0.48, 8.0, 9.1, 9.9], "RPBE": [0.43, 0.45, 8.3, 9.3, 10.0], "bonds_at_the_saddle": "H–H 1.18 Å", "log10_prefactor": 13.2}, {"step": "H2* → H2(g)", "rev-vdW-DF2": [0.52, 0.52, 9.4, 10.3, 10.9], "r²SCAN+rVV10": [0.71, 0.71, 7.3, 8.5, 9.4], "optB88-vdW": [0.41, 0.41, 10.5, 11.2, 11.6], "RPBE": [0.3, 0.3, 11.7, 12.1, 12.5], "log10_prefactor": 14.8}, {"step": "Rh* → Rh(s)", "reaction_energy_eV": {"rev-vdW-DF2": -1.04, "r²SCAN+rVV10": -1.07, "optB88-vdW": -0.93, "RPBE": -0.76}}]}, {"dose": "Al(CH3)3", "sum": "Rh(s) + 17/14 Al(CH3)3(g) → RhAl(s) + 3/14 Al(CH3)2Cp(g) + 15/7 CH4(g)", "steps": [{"step": "Al(CH3)3(g) → Al(CH3)3*", "times": "17/14", "rev-vdW-DF2": [-1.47, 0.0, 5.0, 4.9, 4.9], "r²SCAN+rVV10": [-1.67, 0.0, 5.0, 4.9, 4.9], "optB88-vdW": [-1.43, 0.0, 5.0, 4.9, 4.9], "RPBE": [-0.42, 0.0, 3.9, 3.4, 3.0]}, {"step": "Al(CH3)3* → Al(CH3)2* + CH3*", "times": "17/14", "rev-vdW-DF2": [-0.13, 0.0, 13.0, 13.1, 13.1], "r²SCAN+rVV10": [-0.29, 0.0, 13.0, 13.1, 13.1], "optB88-vdW": [-0.01, 0.03, 12.8, 12.8, 12.8], "RPBE": [-0.05, 0.02, 12.9, 12.9, 12.9], "bonds_at_the_saddle": "Al–C 3.10 Å", "log10_prefactor": 13.1}, {"step": "Al(CH3)2* → Al(CH3)* + CH3*", "times": "17/14", "rev-vdW-DF2": [-0.3, 10.3, 10.7, 11.0], "r²SCAN+rVV10": [-0.35, 0.29, 9.8, 10.3, 10.7], "optB88-vdW": [0.2, 10.8, 11.2, 11.4], "RPBE": [-0.24, 10.3, 10.7, 11.0], "bonds_at_the_saddle": "Al–C 2.70 Å", "log10_prefactor": 12.9}, {"step": "Al(CH3)* → Al* + CH3*", "rev-vdW-DF2": [0.88, 1.46, -3.0, -0.4, 1.5], "r²SCAN+rVV10": [0.9, 1.58, -4.3, -1.4, 0.6], "optB88-vdW": [0.97, 1.47, -3.1, -0.4, 1.4], "RPBE": [1.29, 1.79, -6.5, -3.2, -0.9], "bonds_at_the_saddle": "Al–C 2.71 Å", "log10_prefactor": 12.5}, {"step": "CH3* → CH2* + H*", "times": "15/14", "rev-vdW-DF2": [0.26, 0.64, 7.1, 8.1, 8.9], "r²SCAN+rVV10": [0.29, 0.7, 6.5, 7.6, 8.4], "optB88-vdW": [0.32, 0.71, 6.4, 7.5, 8.4], "RPBE": [0.34, 0.7, 6.5, 7.7, 8.5], "bonds_at_the_saddle": "C–H 1.73 Å", "log10_prefactor": 13.8}, {"step": "CH2* → CH* + H*", "times": "15/14", "rev-vdW-DF2": [-0.01, 0.64, 7.3, 8.3, 9.0], "r²SCAN+rVV10": [-0.1, 0.7, 6.7, 7.8, 8.6], "optB88-vdW": [-0.03, 0.65, 7.2, 8.2, 9.0], "RPBE": [0.1, 0.74, 6.2, 7.5, 8.3], "bonds_at_the_saddle": "C–H 1.68 Å", "log10_prefactor": 13.9}, {"step": "CH3* + H* → CH4*", "times": "15/7", "rev-vdW-DF2": [-0.16, 0.65, 6.6, 7.9, 8.8], "r²SCAN+rVV10": [0.01, 0.78, 5.1, 6.7, 7.8], "optB88-vdW": [-0.31, 0.62, 6.9, 8.2, 9.1], "RPBE": [-0.58, 0.51, 8.0, 9.1, 9.8], "bonds_at_the_saddle": "C–H 1.60 Å", "log10_prefactor": 13.6}, {"step": "CH4* → CH4(g)", "times": "15/7", "rev-vdW-DF2": [0.12, 0.12, 11.4, 11.4, 11.4], "r²SCAN+rVV10": [0.15, 0.15, 11.1, 11.2, 11.2], "optB88-vdW": [0.16, 0.16, 11.0, 11.1, 11.1], "RPBE": [-0.07, 0.0, 13.0, 13.1, 12.8], "log10_prefactor": 12.5}, {"step": "Rh(s) + Al* → RhAl(s)", "reaction_energy_eV": {"rev-vdW-DF2": -1.54, "r²SCAN+rVV10": -1.76, "optB88-vdW": -1.51, "RPBE": -1.76}}, {"step": "2 CH* → C2H2*", "times": "3/7", "rev-vdW-DF2": [-1.41, 0.62, 6.2, 7.4, 8.2], "r²SCAN+rVV10": [-1.43, 0.71, 5.2, 6.5, 7.5], "optB88-vdW": [-1.29, 0.72, 5.1, 6.4, 7.4], "RPBE": [-1.54, 0.56, 6.8, 7.9, 8.6], "bonds_at_the_saddle": "C–C 2.29 Å", "log10_prefactor": 12.8}, {"step": "C2H2* + CH* → CHCHCH*", "times": "3/14", "rev-vdW-DF2": [-0.15, 1.06, 1.6, 3.6, 4.9], "r²SCAN+rVV10": [-0.02, 1.27, -0.6, 1.7, 3.4], "optB88-vdW": [-0.13, 1.05, 1.7, 3.7, 5.0], "RPBE": [-0.21, 1.07, 1.4, 3.4, 4.8], "bonds_at_the_saddle": "C–C 2.36 Å", "log10_prefactor": 12.9}, {"step": "CHCHCH* + C2H2* → CHCHCHCHCH*", "times": "3/14", "rev-vdW-DF2": [-0.03, 0.94, 3.2, 4.9, 6.2], "r²SCAN+rVV10": [0.12, 1.07, 1.9, 3.8, 5.2], "optB88-vdW": [-0.08, 0.94, 3.3, 5.0, 6.2], "RPBE": [0.06, 0.99, 2.7, 4.5, 5.8], "bonds_at_the_saddle": "C–C 1.92 Å", "log10_prefactor": 13.2}, {"step": "CHCHCHCHCH* → (Cp)*", "times": "3/14", "rev-vdW-DF2": [-0.97, 0.69, 6.1, 7.4, 8.4], "r²SCAN+rVV10": [-0.92, 0.79, 5.1, 6.5, 7.6], "optB88-vdW": [-0.94, 0.76, 5.4, 6.8, 7.8], "RPBE": [-1.18, 0.57, 7.4, 8.5, 9.2], "bonds_at_the_saddle": "C–C 2.14 Å", "log10_prefactor": 13.5}, {"step": "Al(CH3)* + (Cp)* → Al(CH3)(Cp)*", "times": "3/14", "rev-vdW-DF2": [-0.01, 9.1, 9.5, 9.9], "r²SCAN+rVV10": [-0.1, 0.24, 9.2, 9.7, 10.0], "optB88-vdW": [0.05, 0.27, 9.0, 9.4, 9.8], "RPBE": [0.17, 0.35, 8.0, 8.6, 9.1], "bonds_at_the_saddle": "Al–C 2.77 Å", "log10_prefactor": 11.8}, {"step": "Al(CH3)(Cp)* + CH3* → Al(CH3)2(Cp)*", "times": "3/14", "rev-vdW-DF2": [0.19, 0.33, 8.9, 9.5, 10.0], "r²SCAN+rVV10": [0.38, 8.4, 9.1, 9.6], "optB88-vdW": [0.14, 0.32, 9.0, 9.6, 10.0], "RPBE": [0.23, 0.41, 8.1, 8.9, 9.4], "bonds_at_the_saddle": "Al–C 3.23 Å", "log10_prefactor": 12.4}, {"step": "Al(CH3)2(Cp)* → Al(CH3)2Cp(g)", "times": "3/14", "rev-vdW-DF2": [2.42, 2.42, -5.0, -0.5, 2.5], "r²SCAN+rVV10": [2.82, 2.82, -9.3, -4.1, -0.5], "optB88-vdW": [2.16, 2.16, -2.3, 1.7, 4.4], "RPBE": [0.51, 0.51, 13.0, 13.1, 13.1], "log10_prefactor": 20.7}]}, {"dose": "H2", "sum": "cyclo[CCCHCHCH]* + 3/2 H2(g) → CpH(g)", "steps": [{"step": "H2(g) → H2*", "times": "3/2", "rev-vdW-DF2": [-0.52, 0.0, 5.8, 5.7, 5.7], "r²SCAN+rVV10": [-0.71, 0.0, 5.8, 5.7, 5.7], "optB88-vdW": [-0.41, 0.0, 5.8, 5.7, 5.7], "RPBE": [-0.3, 0.0, 5.8, 5.7, 5.7]}, {"step": "H2* → 2 H*", "times": "3/2", "rev-vdW-DF2": [-0.47, 0.01, 13.0, 13.1, 13.1], "r²SCAN+rVV10": [-0.49, 0.0, 13.0, 13.1, 13.1], "optB88-vdW": [-0.45, 0.03, 13.0, 13.1, 13.1], "RPBE": [-0.43, 0.02, 13.0, 13.1, 13.1], "bonds_at_the_saddle": "H–H 1.18 Å", "log10_prefactor": 13.2}, {"step": "cyclo[CCCHCHCH]* + H* → cyclo[CCHCHCHCH]*", "rev-vdW-DF2": [0.15, 0.74, 4.5, 6.0, 7.0], "r²SCAN+rVV10": [0.29, 0.8, 3.8, 5.4, 6.5], "optB88-vdW": [0.07, 0.72, 4.7, 6.1, 7.1], "RPBE": [0.74, 4.5, 5.9, 6.9], "bonds_at_the_saddle": "C–H 1.59 Å", "log10_prefactor": 12.4}, {"step": "cyclo[CCHCHCHCH]* + H* → (Cp)*", "rev-vdW-DF2": [-0.45, 0.52, 7.6, 8.6, 9.3], "r²SCAN+rVV10": [-0.47, 0.51, 7.7, 8.7, 9.4], "optB88-vdW": [-0.44, 0.57, 7.1, 8.2, 9.0], "RPBE": [-0.54, 0.42, 8.7, 9.5, 10.1], "bonds_at_the_saddle": "C–H 1.75 Å", "log10_prefactor": 13.2}, {"step": "(Cp)* + H* → CpH*", "rev-vdW-DF2": [-0.06, 0.87, 3.2, 4.8, 5.9], "r²SCAN+rVV10": [-0.06, 0.89, 2.9, 4.6, 5.7], "optB88-vdW": [-0.05, 0.92, 2.6, 4.3, 5.5], "RPBE": [-0.08, 0.93, 2.5, 4.2, 5.4], "bonds_at_the_saddle": "C–H 1.58 Å", "log10_prefactor": 12.4}, {"step": "CpH* → CpH(g)", "rev-vdW-DF2": [1.68, 1.68, 0.9, 3.9, 6.0], "r²SCAN+rVV10": [1.94, 1.94, -1.8, 1.6, 4.0], "optB88-vdW": [1.51, 1.51, 2.7, 5.4, 7.2], "RPBE": [0.42, 0.42, 13.0, 13.1, 13.1], "log10_prefactor": 18.7}]}]}, "competing_reactions": {"fastest_steps_of_each_reactant_and_ligand": {"RhCp(CO)2*": [{"step": "RhCp(CO)2* → Rh(CO)2* + (Cp)*", "note": "Its lowest proposed path had no saddle. Any further barrier is the height of a pose on that path over the lowest one.", "rev-vdW-DF2": [-0.41, 0.0, 13.0, 13.1, 13.1], "r²SCAN+rVV10": [-0.38, 0.0, 13.0, 13.1, 13.1], "optB88-vdW": [-0.38, 0.0, 13.0, 13.1, 13.1], "RPBE": [-0.19, 0.22, 12.1, 12.5, 12.8], "log10_prefactor": 13.1}, {"step": "RhCp(CO)2* → RhCp(CO)* + CO*", "values": "as above"}, {"step": "RhCp(CO)2* → Rh(cyclo[CCHCHCHCH])(CO)2* + H*", "rev-vdW-DF2": [-0.09, 0.75, 6.2, 7.4, 8.2], "r²SCAN+rVV10": [-0.18, 0.72, 6.5, 7.6, 8.4], "optB88-vdW": [0.01, 0.88, 4.8, 6.2, 7.2], "RPBE": [0.45, 1.03, 3.3, 4.9, 6.1], "bonds_at_the_saddle": "C–H 1.57 Å", "log10_prefactor": 13.9}, {"step": "RhCp(CO)2* → RhCp(CO)2(g)", "rev-vdW-DF2": [2.64, 2.64, -9.0, -4.2, -0.9], "r²SCAN+rVV10": [2.98, 2.98, -12.6, -7.2, -3.5], "optB88-vdW": [2.59, 2.59, -8.5, -3.8, -0.5], "RPBE": [1.05, 1.05, 7.9, 9.8, 11.0], "log10_prefactor": 19.0}], "Al(CH3)3*": [{"step": "Al(CH3)3* → Al(CH3)2* + CH3*", "values": "as above"}, {"step": "Al(CH3)3* → Al(CH3)3(g)", "rev-vdW-DF2": [1.47, 1.47, 2.9, 5.4, 7.2], "r²SCAN+rVV10": [1.67, 1.67, 0.7, 3.7, 5.7], "optB88-vdW": [1.43, 1.43, 3.3, 5.8, 7.5], "RPBE": [0.42, 0.42, 13.0, 13.1, 13.1], "log10_prefactor": 18.3}], "H2*": [{"step": "H2* → 2 H*", "values": "as above"}, {"step": "H2* → H2(g)", "values": "as above"}], "(Cp)*": [{"step": "(Cp)* → cyclo[CCHCHCHCH]* + H*", "rev-vdW-DF2": [0.45, 0.97, 4.0, 5.6, 6.7], "r²SCAN+rVV10": [0.47, 0.98, 3.9, 5.5, 6.7], "optB88-vdW": [0.44, 1.0, 3.7, 5.3, 6.5], "RPBE": [0.54, 0.96, 4.2, 5.7, 6.9], "bonds_at_the_saddle": "C–H 1.75 Å", "log10_prefactor": 14.2}, {"step": "(Cp)* → CHCHCHCHCH*", "rev-vdW-DF2": [0.97, 1.66, -4.2, -1.2, 0.8], "r²SCAN+rVV10": [0.92, 1.71, -4.8, -1.7, 0.5], "optB88-vdW": [0.94, 1.7, -4.7, -1.6, 0.5], "RPBE": [1.18, 1.75, -5.2, -2.1, 0.1], "bonds_at_the_saddle": "C–C 2.14 Å", "log10_prefactor": 13.3}], "CO*": [{"step": "CO* → CO(g)", "values": "as above"}, {"step": "CO* → C* + O*", "rev-vdW-DF2": [1.41, 2.69, -16.0, -11.1, -7.7], "r²SCAN+rVV10": [1.41, 2.88, -17.9, -12.7, -9.0], "optB88-vdW": [1.26, 2.67, -15.8, -10.9, -7.5], "RPBE": [1.98, 3.08, -20.1, -14.5, -10.6], "bonds_at_the_saddle": "C–O 1.78 Å", "log10_prefactor": 12.6}], "CH3*": [{"step": "CH3* → CH2* + H*", "values": "as above"}, {"step": "CH3* → CH3(g)", "rev-vdW-DF2": [1.93, 1.93, -3.2, 0.2, 2.5], "r²SCAN+rVV10": [1.9, 1.9, -2.9, 0.4, 2.7], "optB88-vdW": [1.83, 1.83, -2.2, 1.0, 3.3], "RPBE": [1.36, 1.36, 2.9, 5.2, 6.8], "log10_prefactor": 17.1}]}, "the_precursor_alone": {"about": "One dose and purge of the precursor on the clean face at 400 °C, in rev-vdW-DF2's simulation.", "gases_given_off_less_taken_up_per_nm2": {"CO(g)": 8.0, "H2(g)": 4.5, "RhCp(CO)2(g)": -4.0}, "left_on_each_nm2": {"cyclo[CCCHCHCH]*": 2.8, "CCHCHCC*": 1.1, "Rh*": 0.51}, "one_of_its_routes": "RhCp(CO)2(g) → Rh(s) + cyclo[CCCHCHCH]* + 2 CO(g) + H2(g)", "steps": [{"step": "RhCp(CO)2(g) → RhCp(CO)2*", "values": "as above"}, {"step": "RhCp(CO)2* → Rh(CO)2* + (Cp)*", "values": "as above"}, {"step": "(Cp)* → cyclo[CCHCHCHCH]* + H*", "values": "as above"}, {"step": "cyclo[CCHCHCHCH]* → cyclo[CCCHCHCH]* + H*", "values": "as above"}, {"step": "Rh(CO)2* → Rh(CO)* + CO*", "rev-vdW-DF2": [0.37, 0.65, 6.3, 7.5, 8.4], "r²SCAN+rVV10": [0.34, 0.61, 6.8, 8.0, 8.8], "optB88-vdW": [0.32, 0.63, 6.5, 7.7, 8.5], "RPBE": [0.16, 0.62, 6.7, 7.8, 8.6], "bonds_at_the_saddle": "Rh–C 2.63 Å", "log10_prefactor": 13.3}, {"step": "Rh(CO)* → Rh* + CO*", "rev-vdW-DF2": [0.17, 0.42, 8.1, 8.8, 9.4], "r²SCAN+rVV10": [0.16, 0.38, 8.6, 9.2, 9.7], "optB88-vdW": [0.18, 0.46, 7.7, 8.5, 9.1], "RPBE": [0.15, 0.56, 6.6, 7.6, 8.4], "bonds_at_the_saddle": "Rh–C 2.50 Å", "log10_prefactor": 12.6}, {"step": "CO* → CO(g)", "times": "2", "values": "as above"}, {"step": "2 H* → H2*", "values": "as above"}, {"step": "H2* → H2(g)", "values": "as above"}, {"step": "Rh* → Rh(s)", "values": "as above"}]}, "by_thermodynamics": {"about": "Each reactant's most favourable overall reaction by itself or with the film, whatever its rate, among the calculated solids and this network's gases, by rev-vdW-DF2's free energy at 300 °C.", "RhCp(CO)2": {"reaction": "4/3 RhAl(s) + RhCp(CO)2(g) → 2/3 Al2O3(s) + 7/3 Rh(s) + 23/4 C(s) + 5/4 CH4(g)", "electronic energy, and free energy at 200, 300 and 400 °C with each gas at 1 bar, in eV": {"rev-vdW-DF2": [-7.49, -6.91, -6.79, -6.66], "r²SCAN+rVV10": [-7.96, -7.38, -7.26, -7.13], "optB88-vdW": [-7.91, -7.33, -7.21, -7.09], "RPBE": [-4.88, -4.3, -4.18, -4.06]}, "agreement": "The functionals agree on the sign at 300 °C, where they differ by up to 3.08 eV, or 48% of its mean size."}, "Al(CH3)3": {"reaction": "Al(CH3)3(g) → 1/4 Al4C3(s) + 9/4 CH4(g)", "electronic energy, and free energy at 200, 300 and 400 °C with each gas at 1 bar, in eV": {"rev-vdW-DF2": [-1.58, -1.92, -1.98, -2.05], "r²SCAN+rVV10": [-1.71, -2.04, -2.11, -2.17], "optB88-vdW": [-1.54, -1.87, -1.94, -2.01], "RPBE": [-1.28, -1.62, -1.69, -1.75]}, "agreement": "The functionals agree on the sign at 300 °C, where they differ by up to 0.42 eV, or 22% of its mean size."}, "H2": "none"}, "decomposition_in_the_gas": {"method": "Single points in Gaussian bases in our DFT code, on PBE0-D3(BJ) structures, for the single steps that a search with the learned potential OrbMol-v2 found likeliest. Saddles have transition-state theory's rates, and bonds that break without one a ceiling, from rejoining at every collision. The rates are for 10 Pa of the vapour in 100 Pa of N2, and are forward ones alone, so less is lost where the products rejoin. Surfaces, chains and routes of several steps aren't counted, and can be far faster. Against 5 measured rates of silanes' and aluminium alkyls' eliminations at high pressure, the rates were off by a mean factor of 18.1 in ωB97M-V, 19.8 in PBE0-D3(BJ) and 86.0 in r²SCAN-D4. As free-energy barriers, in ωB97M-V, 8 differences between them of over 0.2 eV (0.68 on average) were 29% off, and 100% had the right sign. So ωB97M-V missed our pass mark (tenfold, with differences under 50% off and 85% right in sign). No transition metal's rate was checked, nor the slowing at low pressure. These rates aren't in the simulation.", "RhCp(CO)2": {"fastest_at_400_°C": "RhCp(CO)2 → RhCp(CO) + CO", "log10 of a ceiling on the calculated channels' forward rate per second at 200, 300 and 400 °C": {"ωB97M-V": [-5.1, -1.1, 1.8], "PBE0-D3(BJ)": [-8.3, -3.7, -0.5], "r²SCAN-D4": [-9.8, -5.0, -1.6], "ωB97M(2)": [-7.9, -3.4, -0.2], "CCSD(T)": [-7.0, -2.6, 0.5]}}, "Al(CH3)3": {"fastest_at_400_°C": "Al(CH3)3 → Al(CH3)2 + CH3", "log10 of a ceiling on the calculated channels' forward rate per second at 200, 300 and 400 °C": {"ωB97M-V": [-21.6, -14.8, -9.9], "PBE0-D3(BJ)": [-18.9, -12.6, -8.1], "r²SCAN-D4": [-17.6, -11.4, -7.1], "ωB97M(2)": [-21.1, -14.3, -9.6], "CCSD(T)": [-20.3, -13.7, -9.0]}}, "H2": {"fastest_at_400_°C": "H2 → 2 H", "log10 of a ceiling on the calculated channels' forward rate per second at 200, 300 and 400 °C": {"ωB97M-V": [-39.8, -31.6, -25.8], "PBE0-D3(BJ)": [-38.0, -30.1, -24.5], "r²SCAN-D4": [-39.4, -31.3, -25.6], "ωB97M(2)": [-39.8, -31.6, -25.8], "CCSD(T)": [-40.2, -31.9, -26.1]}}}}, "simulated_growth": {"about": "Simulated every 25 °C. Growth is the metal's atoms a nm² in the last cycle, and counts from 0.15. It's unlimited, as in chemical vapour deposition, if it's over 30 or if a dose of the precursor by itself still deposits over a quarter as much after 200 to 1,900 s of it, on the shared steps, which lack any traps or routes that this cycle's add. That deposit may then still be changing, by tenfold or more. What one reactant deposits otherwise is named at about that share, and etching is a net loss of the metal. Such rates assume an endless supply of gas. Self-limited growth needn't be saturated, since the cycle may clear the residues that stop a reactant by itself. A window is where growth is self-limited, the metal's share of the deposit is within 9 at.% of the film's, the precursor doesn't go on depositing with its residues, and no foreign solid is named. One is named only if it's favoured at the end of every dose (in unlimited growth, of the precursor's), among the elements and the incomplete set of compounds, nearly all binary, that were calculated. The face also has to hold over one atom a nm² of each of its foreign elements, even if only in whole ligands, so a solid may be favoured within a window too. Of several, the one that gains most for each of its atoms is named, though another may be more stable. Where the cycles swing, and no solid passes that test in all of them, one that passes it in over half of them is named. Wherever growth passed those tests as self-limited, up to five cycles were also run with the precursor's dose 100 times as long, and likewise with that of any co-reactant with Al or Zn. The precursor's part of a deposit is its metal, and that co-reactant's is all the rest. Unless that part was then under 4.5 atoms a nm², or under 7.5 times the usual growth, whole runs followed with the dose 10 and 100 times as long, and one that swings gives its mean. A rise from one length to the next is steep if each usual dose's length adds over 0.15 atoms a nm², and over a quarter of the usual growth. Growth doesn't count as self-limited where that part passes 45 atoms a nm² (80 for the precursor on a metal, with a co-reactant of Si or B, or with one of Al or Zn where the precursor alone deposits under 0.15) with or after a steep rise, even if it then levels off. Where the hundredfold dose gave under 45, but over 13.5 and over 22.5 times the usual growth, a dose 1,000 times as long was run too, which counts only if its own rise is steep. All those runs start from the clean face, which a longer dose can poison sooner, so a rise can be missed. The amounts are given up to 400 °C, and not for the further runs. All four functionals put every checked deposition from a halide, a carbonyl or RuO4 too far uphill, by about half of its enthalpy's mean size, so a lack of growth, or etching, may be false even where they agree.", "doubt": "The precursor's carbon has no sink in the model's main runs, so any that stays shuts the face, and limits the growth by assumption. A lack of deposition by the precursor alone, or a window's upper end, is therefore no sign that it's stable. In the other limit, if its carbon can also become graphite with no barrier, which may be too easy, the precursor alone first goes on depositing at 475 °C in rev-vdW-DF2. Only bare C atoms and chains become graphite, so any other fragments can jam the face, and delay that by over 100 K. Growth counts as self-limited at 600 °C in RPBE, but may not be saturated, since at up to 100 K less the deposit rises steeply with a longer dose. At 350 to 400 °C in optB88-vdW the cycles don't settle, but swing, and their mean is given. Such swings need the model's uniform layer, and may not be real. In rev-vdW-DF2 at 325 to 400 °C a dose converts or removes nearly all of the main solid in the one layer within reach, so with a deeper reach it might go on.", "rev-vdW-DF2": {"outcomes": {"50 °C": "no growth of RhAl", "75 °C": "no growth of RhAl, with solid Al2O3 favoured", "100 °C": "self-limited growth, off the film's composition, with solid Al2O3 favoured", "125 to 150 °C": "self-limited growth, off the film's composition", "175 to 200 °C": "self-limited growth, off the film's composition, with solid C favoured", "225 to 275 °C": "self-limited growth, with solid C favoured", "300 °C": "growth, with solid C favoured; the deposit rises steeply with a longer dose of Al(CH3)3, to several layers", "325 °C": "growth, off the film's composition; a dose converts or removes nearly all of the main solid within reach, so the amounts may depend on that assumed depth; the deposit rises steeply with a longer dose of Al(CH3)3, to several layers", "350 to 375 °C": "growth, off the film's composition; a dose converts or removes nearly all of the main solid within reach, so the amounts may depend on that assumed depth; the co-reactant by itself, from the clean face, goes on depositing its own metal", "400 to 450 °C": "the cycles deposit an excess of the co-reactant's metal, off the film's composition; a dose converts or removes nearly all of the main solid within reach, so the amounts may depend on that assumed depth; the co-reactant by itself, from the clean face, goes on depositing its own metal", "475 to 600 °C": "self-limited growth", "625 to 650 °C": "growth; the co-reactant by itself, from the clean face, goes on depositing its own metal"}, "°C": [100, 150, 200, 250, 300, 350, 400], "Rh in a cycle": [1.7, 1.4, 5.0, 5.7, 8.4, 11, 11], "Al in a cycle": [0, 0.16, 2.7, 5.7, 12, 33, 50], "Rh from the precursor alone, with no sink for its carbon": [0.0053, 0.014, 0, 0, 0, 0, 0], "Rh from the precursor alone, if its residues can form solids, and its carbon graphite, with no barrier": [0.0053, 0.014, 0, 0, 0, 0, 0], "atoms from Al(CH3)3 alone, in one dose after a long exposure of the clean face": [0, 0, 0.017, 0.065, 0.49, 2.9, 12], "atoms a nm² in a cycle with longer doses of Al(CH3)3": {"300 °C": {"times as long": [1, 10, 100], "Rh": [8.4, 12, 15], "Al": [12, 38, 96]}, "325 °C": {"times as long": [1, 10, 100], "Rh": [9.5, 13, 16], "Al": [22, 59, 170]}}, "C left in broken ligands by its first dose": [0.045, 2.4, 19, 20, 20, 20, 20], "at_75_°C_where_the_cycles_give_no_growth": {"left_on_each_nm2": {"Al(CH3)*": 6.3, "Rh(Cp)*": 1.7, "RhCp(CO)*": 1.6, "H*": 0.44}, "most_limiting_step": "The face is still slowly filling with C, of which the doses remove less than they bring."}}, "r²SCAN+rVV10": {"outcomes": {"50 to 75 °C": "no growth of RhAl, with solid Al2O3 favoured", "100 to 125 °C": "self-limited growth, off the film's composition, with solid Al2O3 favoured", "150 to 200 °C": "self-limited growth, off the film's composition", "225 to 250 °C": "self-limited growth, with solid C favoured", "275 to 325 °C": "self-limited growth", "350 °C": "self-limited growth, off the film's composition, with solid Al4C3 favoured; a dose converts or removes nearly all of the main solid within reach, so the amounts may depend on that assumed depth", "375 °C": "growth, off the film's composition; the co-reactant by itself, from the clean face, goes on depositing its own metal", "400 to 425 °C": "growth, off the film's composition; a dose converts or removes nearly all of the main solid within reach, so the amounts may depend on that assumed depth; the co-reactant by itself, from the clean face, goes on depositing its own metal", "450 to 500 °C": "the cycles deposit an excess of the co-reactant's metal, off the film's composition; a dose converts or removes nearly all of the main solid within reach, so the amounts may depend on that assumed depth; the co-reactant by itself, from the clean face, goes on depositing its own metal", "525 °C": "growth, off the film's composition; a dose converts or removes nearly all of the main solid within reach, so the amounts may depend on that assumed depth; the co-reactant by itself, from the clean face, goes on depositing its own metal", "550 °C": "growth, off the film's composition; the co-reactant by itself, from the clean face, goes on depositing its own metal", "575 to 600 °C": "self-limited growth", "625 °C": "self-limited growth, off the film's composition", "650 °C": "self-limited growth, off the film's composition; a dose converts or removes nearly all of the main solid within reach, so the amounts may depend on that assumed depth"}, "°C": [100, 150, 200, 250, 300, 350, 400], "Rh in a cycle": [0.48, 2.3, 3.9, 5.8, 6.8, 7.8, 8.1], "Al in a cycle": [0, 0.022, 0.84, 5.8, 6.9, 17, 28], "Rh from the precursor alone, with no sink for its carbon": [0, 0.029, 0, 0, 0, 0, 0], "Rh from the precursor alone, if its residues can form solids, and its carbon graphite, with no barrier": [0, 0.029, 0, 0, 0, 0, 0], "atoms from Al(CH3)3 alone, in one dose after a long exposure of the clean face": [0, 0, 0, 0.019, 0.13, 1.1, 5.8], "atoms a nm² in a cycle with longer doses of Al(CH3)3": {"350 °C": {"times as long": [1, 10, 100], "Rh": [7.8, 8.2, 9.1], "Al": [17, 31, 110]}}, "where_the_layer_swings_from_cycle_to_cycle_so_that_the_last_ones'_mean_is_given": "500 °C", "C left in broken ligands by its first dose": [0.5, 2.1, 14, 20, 20, 20, 20], "at_75_°C_where_the_cycles_give_no_growth": {"left_on_each_nm2": {"Al(CH3)*": 6.3, "H*": 5.6, "RhCp(CO)*": 2.2, "AlH(CH3)*": 1.1}, "most_limiting_step": "The face is still slowly filling with C, of which the doses remove less than they bring."}}, "optB88-vdW": {"outcomes": {"50 °C": "no growth of RhAl, with solid Al2O3 favoured", "75 to 150 °C": "no growth of RhAl", "175 °C": "self-limited growth", "200 to 225 °C": "self-limited growth, off the film's composition, with solid C favoured", "250 to 350 °C": "self-limited growth, with solid C favoured", "375 °C": "self-limited growth, off the film's composition, with solid C favoured", "400 °C": "self-limited growth, off the film's composition; a dose converts or removes nearly all of the main solid within reach, so the amounts may depend on that assumed depth", "425 to 475 °C": "self-limited growth, with solid C favoured", "500 to 625 °C": "self-limited growth", "650 °C": "growth; the co-reactant by itself, from the clean face, goes on depositing its own metal"}, "°C": [100, 150, 200, 250, 300, 350, 400], "Rh in a cycle": [0, 0.051, 4.1, 5.5, 5.8, 7.2, 8.4], "Al in a cycle": [0, 0.051, 1.1, 5.5, 6.1, 10, 17], "Rh from the precursor alone, with no sink for its carbon": [0, 0.0097, 0.0089, 0, 0, 0, 0], "Rh from the precursor alone, if its residues can form solids, and its carbon graphite, with no barrier": [0, 0.0097, 0.0089, 0, 0, 0, 0], "atoms from Al(CH3)3 alone, in one dose after a long exposure of the clean face": [0, 0, 0.021, 0.0071, 0.082, 0.38, 0.025], "atoms a nm² in a cycle with longer doses of Al(CH3)3": {"300 °C": {"times as long": [1, 10, 100], "Rh": [5.8, 6.4, 7.2], "Al": [6.1, 13, 25]}, "325 °C": {"times as long": [1, 10, 100], "Rh": [6.3, 7.1, 8.3], "Al": [7.0, 17, 31]}, "350 °C": {"times as long": [1, 10, 100], "Rh": [7.2, 7.8, 9.4], "Al": [10, 22, 42]}}, "where_the_layer_swings_from_cycle_to_cycle_so_that_the_last_ones'_mean_is_given": "300 to 400 °C", "C left in broken ligands by its first dose": [0.0078, 0.15, 2.9, 19, 20, 20, 20], "at_150_°C_where_the_cycles_give_no_growth": {"left_on_each_nm2": {"Al(CH3)*": 5.8, "Rh(Cp)*": 3.9, "Al*": 0.06}, "most_limiting_step": "Rh(Cp)* → Rh(cyclo[CCHCHCHCH])* + H*, in the dose and purge of Al(CH3)3. Its barrier on the bare face is 1.47 eV. Made ten times faster both ways, it raises the growth a few cycles later from 0.051 to 0.56, the most of 24 tried that pile up no residue. Over the last 20 of 200 more cycles the mean growth is 0.56 with that haste, and 0.051 without."}}, "RPBE": {"outcomes": {"50 to 200 °C": "no growth of RhAl", "225 °C": "self-limited growth, off the film's composition", "250 to 325 °C": "self-limited growth, off the film's composition, with solid C favoured", "350 to 400 °C": "self-limited growth, with solid C favoured", "425 to 500 °C": "self-limited growth", "525 to 575 °C": "growth; the deposit rises steeply with a longer dose of Al(CH3)3, to several layers", "600 °C": "self-limited growth", "625 to 650 °C": "growth; the deposit rises steeply with a longer dose of Al(CH3)3, to several layers"}, "°C": [100, 150, 200, 250, 300, 350, 400], "Rh in a cycle": [0, 0, 0.024, 0.76, 2.0, 3.1, 2.9], "Al in a cycle": [0, 0, 0, 0, 0.33, 3.1, 2.9], "Rh from the precursor alone, with no sink for its carbon": [0, 0, 0, 0.0091, 0, 0, 0], "Rh from the precursor alone, if its residues can form solids, and its carbon graphite, with no barrier": [0, 0, 0, 0.0091, 0, 0, 0.0072], "C left in broken ligands by its first dose": [0.0066, 0.12, 0.48, 1.8, 11, 15, 15], "at_200_°C_where_the_cycles_give_no_growth": {"left_on_each_nm2": {"Rh(Cp)*": 2.8, "Al(Cp)*": 2.1, "Al(CH3)*": 1.6, "Rh*": 0.61}, "most_limiting_step": "The face is still slowly filling with C, of which the doses remove less than they bring."}}, "rev-vdW-DF2, if every adsorbate crowds every other": {"50 to 125 °C": "no growth of RhAl", "150 to 650 °C": "self-limited growth, off the film's composition"}}, "one_simulated_cycle": {"about": "Cycle 69 of rev-vdW-DF2's simulation at 225 °C, on each nm². Only the largest amounts are given.", "doses": [{"dose": "RhCp(CO)2", "gases_given_off_less_taken_up": {"CO(g)": 13, "RhCp(CO)2(g)": -6.4, "H2(g)": 4.8, "CH4(g)": 0.77, "C2H2(g)": 0.65, "Al(CH3)2Cp(g)": 0.14, "Al(CH3)3(g)": 0.1}, "left_after_its_purge": {"cyclo[CCCHCHCH]*": 3.7, "Al(Cp)*": 2.5, "Al(CH3)*": 0.59, "Rh*": 0.12, "CHCHCC*": 0.12, "C2*": 0.099}, "change_in_solids": {"Rh(s)": 6.3, "RhAl(s)": 0.051}}, {"dose": "Al(CH3)3", "gases_given_off_less_taken_up": {"Al(CH3)3(g)": -7.6, "CH4(g)": 6.2, "H2(g)": 2.9, "Al(CH3)2Cp(g)": 2.8, "C2H2(g)": 2.4, "C2H4(g)": 0.13}, "left_after_its_purge": {"Al(CH3)*": 5.7, "cyclo[CCCHCHCH]*": 3.6, "C2*": 0.2, "CHCHCC*": 0.14, "Rh*": 0.12}, "change_in_solids": {"RhAl(s)": 2.2, "Rh(s)": -2.2}}, {"dose": "H2", "gases_given_off_less_taken_up": {"H2(g)": -7.3, "CpH(g)": 3.2, "CH4(g)": 2.2, "cyclo[CH2CH2CH2CHCH](g)": 0.42, "C2H4(g)": 0.21}, "left_after_its_purge": {"Al(CH3)*": 3.4, "Rh*": 0.12, "CHCHCC*": 0.12, "C2*": 0.067}, "change_in_solids": {"RhAl(s)": 2.4, "Rh(s)": -2.4}}]}, "simulated_window_up_to_400_°C": {"rev-vdW-DF2": "none", "r²SCAN+rVV10": "275 to 325 °C", "optB88-vdW": "175 °C", "RPBE": "none", "agreement": "The functionals disagree on whether there is one.", "rev-vdW-DF2, if every adsorbate crowds every other": "none", "what the precursor's own deposition leaves of each window if its carbon can also become graphite with no barrier": {"r²SCAN+rVV10": "275 to 325 °C", "optB88-vdW": "175 °C"}, "self-limited growth, without the window's other conditions": {"rev-vdW-DF2": "100 to 275 °C", "r²SCAN+rVV10": "100 to 350 °C", "optB88-vdW": "175 to 400 °C", "RPBE": "225 to 400 °C"}}}